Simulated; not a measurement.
{"formula": "YMn6Sn4Ge2", "space_group": "P6/mmm", "property": "magnetic moments under pressure", "method": {"name": "r²SCAN, from cells of slightly less and more volume with the shape and atoms relaxed, at 0 K", "program": "dft", "known_error": "In our tests of r²SCAN on three strongly magnetic metals, the net moment's fall with pressure was within 12% of the measured one in two of them, but three times too small in YFe₂, and in 29 crystals whose d ln m/d ln V was 1 or more, another meta-GGA found no magnetic order in half, and typically differed by a factor of two in the rest."}, "notes": ["r²SCAN can give V, Cr or Mn moments that are too large, or that the real metal lacks, and may then make it far too soft. In one test, on ten metals in which a third or more of the atoms were of those elements and had at least 1 μB, three bulk moduli were 24 to 43% below the measured ones, and the rest within 18%.", "The values leave out spin–orbit coupling.", "The remaining notes are on the crystal's structure and ground state.", "r²SCAN puts grey tin, the reference for Sn, about 0.1 eV per atom too far below white tin, the metal (against the real difference in Mehl et al., arXiv:2010.07168). So a metal's formation energy can be about 0.1 eV too high for each Sn atom, as our fit to measured intermetallics also finds, with a wide scatter. That changes its energy above the hull only where elemental Sn is a competing phase.", "r²SCAN can give a metal moments that are too large, or that the real one lacks, and can choose the wrong order.", "r²SCAN's large moments on Mn made several metals' volumes over 5% too large in our tests."], "caution": "The crystal's structure or ground state is in some doubt; see the notes after the results.", "structure": {"cell": {"a": 5.525, "c": 8.8}, "sites": [["Y", "1a", 0, 0, 0], ["Mn", "6i", 0.5, 0, 0.2307], ["Sn", "2d", "1/3", "2/3", 0.5], ["Sn", "2e", 0, 0, 0.3377], ["Ge", "2c", "1/3", "2/3", 0]], "relaxed_in": "r²SCAN", "starting_structure": "a calculated one from the Materials Project"}, "values": {"log_moment_slope_with_log_volume": 1.07, "hydrostatic_bulk_modulus_GPa": 63.8}, "ground_state": {"method": "r²SCAN", "program": "dft", "energy_above_hull_meV_per_atom": 11, "magnetic_order": "antiferromagnetic"}, "notes_on_the_results": {"notes": ["With 2% less and more volume (steps of 0.02 in ln V), and the shape and atoms relaxed, in the same magnetic order, the pressure changes by +1.33 and −1.22 GPa, which is a bulk modulus of 63.8 GPa. Each 1% of volume changes a by 0.40% and c by 0.19%.", "The integral of the spin density's size, which is 1.78 μB per atom, changes by −2.20% when squeezed and by +2.07% when stretched, so d ln m/d ln V is 1.07.", "The remaining notes are on the crystal's structure and ground state.", "In its magnetic order, a distortion strains the crystal by up to 0.6% and shifts atoms by up to 0.05 Å, which is averaged out in the structure that is given."]}, "run_times": {"this_property": ["r²SCAN relaxation in a fixed cell, 7 runs (26 atoms, 192 k-points, spin-polarised): from 2.1 min to 5.0 min (both of those: 4 steps) on 16 vCPUs, summing to 26 min."]}}